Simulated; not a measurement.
{"formula": "Cu2CdSn0.083Ge0.917Se4", "space_group": "I-42m", "property": "random alloy", "of": {"alloy": "Cu2CdSn1-xGexSe4", "x": 0.917}, "method": {"name": "r²SCAN on a special quasirandom cell of 96 atoms, at 0 K and without the entropy of mixing; the gap is HSE06's without spin–orbit coupling, self-consistent on one k-point, plus what a dense mesh adds in the end members, and with degenerate band edges averaged", "program": "The DFT code, and icet 4.0 for the arrangement", "known_error": "In our tests on 80 compounds of Cu or Ag, HSE06 missed the measured gap by 0.35 eV on average, and was usually too narrow."}, "notes": ["The gap with spin–orbit coupling is HSE06's, less the 0.05 eV that the coupling takes from the end members' gaps in r²SCAN, in proportion.", "In our tests two codes' mixing energies differed by up to 1.3 meV per atom, which here would be 0.14 eV in the interaction parameter.", "The cell holds a single Sn atom, so it shows an isolated impurity and no clusters.", "The distances are means over each shared site's 4 nearest atoms."], "values": {"band_gap_eV": 0.82, "band_gap_with_spin_orbit_eV": 0.77, "gap_type": "direct", "valence_top_at": "Γ", "conduction_bottom_at": "Γ", "bowing_at_this_x_eV": 0.07, "end_members_gaps_in_this_structure_eV": {"Cu2CdSnSe4": 0.61, "Cu2CdGeSe4": 0.85}, "mixing_energy_meV_per_atom": 0.7, "interaction_parameter_eV_per_shared_site": 0.071, "formation_energy_eV_per_atom": -0.42, "density_g_per_cm3": 5.65, "volume_Å3_per_atom": 23.21, "volume_above_vegards_law_percent": 0.0, "mean_nearest_neighbour_distances_Å": {"Sn–Se": 2.56, "Ge–Se": 2.41}}, "structure": {"cell": {"a": 5.78, "c": 11.119}, "sites": [["Cu", "4d", 0, 0.5, 0.25], ["Cd", "2a", 0, 0, 0], [{"Sn": 0.083, "Ge": 0.917}, "2b", 0, 0, 0.5], ["Se", "8i", 0.2318, 0.2318, 0.3643]], "relaxed_in": "r²SCAN", "starting_structure": "one between the relaxed Cu2CdSnSe4 and Cu2CdGeSe4, both begun in the structure of Cu2CdSnSe4, which is a measured one from the Crystallography Open Database"}, "ground_state": {"method": "r²SCAN", "program": "dft", "energy_above_hull_meV_per_atom": 5}, "notes_on_the_results": {"notes": ["Among measured and predicted phases the hull is of Cu5Ge2Se7 (C2), CdSe (P6_3mc), GeSe2 (P2_1/c), SnSe (Pnma) and Ge, and lies 4 meV per atom below the end members in this structure, from which the mixing energy is taken.", "The structure is the supercell's average, in Cu2CdSnSe4's symmetry, and the atoms lie up to 0.14 Å from its sites. A learned potential took the relaxation's first steps, and DFT finished it.", "The formation energy is relative to fcc Cu, hcp Cd, diamond Ge, grey Sn and trigonal Se."]}, "run_times": {"this_property": ["r²SCAN single point, 5 runs (8 atoms): from 11 s (200 k-points, light settings) to 22 s (432 k-points) on 4 vCPUs (Intel Xeon), summing to 90 s.", "r²SCAN relaxation (8 atoms, 200 k-points, 4 steps): 31 s on 4 vCPUs (Intel Xeon).", "r²SCAN single point with band energies, 6 runs: from 15 s (8 atoms, 12 k-points, bands at 3 k-points) to 14 min (96 atoms, 1 k-point, bands at 5 k-points) on 4 vCPUs (Intel Xeon), summing to 16 min.", "r²SCAN single point with band energies (8 atoms, 245 k-points, bands at 336 k-points): 26 s on 16 vCPUs (Intel Xeon).", "r²SCAN single point with density of states (8 atoms, 5×5×5 k-mesh, 10×10×10 k-mesh for the density of states): 40 s on 4 vCPUs (Intel Xeon).", "r²SCAN+SOC single point with density of states (8 atoms, 5×5×5 k-mesh, 10×10×10 k-mesh for the density of states): 2.6 min on 16 vCPUs (Intel Xeon).", "r²SCAN+SOC single point with band energies (8 atoms, 5×5×5 k-mesh, bands at 10 k-points): 56 s on 16 vCPUs (Intel Xeon).", "r²SCAN+SOC single point with band energies, 2 runs (8 atoms, 12 k-points, bands at 3 k-points): 55 to 63 s each on 4 vCPUs (Intel Xeon).", "The learned potential PET-MAD, first guess at the structure, which DFT may not use (8 atoms): 10 s on 4 vCPUs (Intel Xeon).", "r²SCAN single point, 7 runs (8 atoms): from 9 s (75 k-points, light settings) to 24 s (200 k-points) on 4 vCPUs, summing to 2.1 min.", "r²SCAN relaxation (8 atoms, 5×5×5 k-mesh, 5 steps): 20 s on 4 vCPUs (Intel Xeon).", "r²SCAN relaxation (96 atoms, 2×2×2 k-mesh, 4 steps): 3.5 min on 16 vCPUs (Intel Xeon).", "r²SCAN single point with band energies, 3 runs (8 atoms, 147 k-points): from 17 s (bands at 3 k-points) to 37 s (bands at 70 k-points) on 4 vCPUs (Intel Xeon), summing to 72 s.", "The learned potential PET-MAD, relaxations of the shaken end members, with the choice of their supercell (96 atoms): 52 s on 4 vCPUs (Intel Xeon).", "HSE06 single point with band energies, 2 runs (8 atoms, 75 k-points, bands at 3 k-points): 98 s to 1.9 min each on 4 vCPUs (Intel Xeon).", "HSE06 single point with band energies, 2 runs (8 atoms, 12 k-points, bands at 3 k-points): 33 to 51 s each on 16 vCPUs (Intel Xeon).", "icet and the learned potential PET-MAD, search for a special quasirandom structure, and its relaxation to start DFT from (96 atoms): 37 s on 4 vCPUs (Intel Xeon).", "HSE06 single point with unfolded bands (96 atoms, 1 k-point, bands at 1 k-point): 48 min on 32 vCPUs (Intel Xeon).", "HSE06 single point with unfolded bands (96 atoms, 1 k-point, bands at 1 k-point): 56 min on 60 vCPUs (Intel Xeon).", "Together these used 86 vCPU-hours.", "Of these, the runs added for a random alloy's supercell (methods run: r²SCAN, a learned potential, HSE06, r²SCAN+SOC) used 85 vCPU-hours.", "A calculation may also rest on runs that weren't added for it.", "Its runs, timed or not, include those on its pure end members."]}}